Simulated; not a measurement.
{"formula": "SrInSn2", "space_group": "P4/mmm", "property": "relaxed structure and formation energy", "method": {"name": "r²SCAN", "program": "dft", "known_error": "On alloys and other crystals with few anions or none in our tests, it missed measured formation enthalpies by 0.05 eV per atom and volumes by 1.5% on average. Its competing phases and elements may have used any of our builds. Put on one zero, their energies agreed within 0.13 meV per atom in nine of ten, but about one magnetic run in fifty ended in another state."}, "notes": ["A learned potential took the relaxation's first steps, and DFT finished it. No distortion of lower symmetry was looked for, except any that an order of spins or orbitals brings, so the crystal may be unstable against one.", "The values with spin–orbit coupling rest on a further run, with no atom moved. All the others leave it out.", "The hull is built from a list of measured and predicted phases of these elements, in the same method. Most of those were relaxed by a learned potential and then loosely by DFT, which in a few left the potential's cell as it was.", "The states at the Fermi level are averaged over about 0.1 eV.", "The formation energy is relative to fcc Sr (ferromagnetic in r²SCAN, unlike the real metal; the moments lower that metal by about 8 meV per Sr atom), tetragonal In and grey Sn.", "r²SCAN puts grey tin, the reference for Sn, about 0.1 eV per atom too far below white tin, the metal (against the real difference in Mehl et al., arXiv:2010.07168). So a metal's formation energy can be about 0.1 eV too high for each Sn atom, as our fit to measured intermetallics also finds, with a wide scatter. That changes its energy above the hull only where elemental Sn is a competing phase."], "values": {"formation_energy_eV_per_atom": -0.34, "energy_above_hull_meV_per_atom": 135, "cohesive_energy_eV_per_atom": 3.02, "band_gap_eV": 0.0, "states_at_fermi_level_per_eV_per_atom": 0.45, "unenhanced_sommerfeld_coefficient_mJ_per_K2_per_mol_of_atoms": 1.07, "density_g_per_cm3": 6.18, "volume_Å3_per_atom": 29.55, "magnetic_order": "none", "formation_energy_with_spin_orbit_eV_per_atom": -0.341, "band_gap_with_spin_orbit_eV": 0.0, "states_at_fermi_level_with_spin_orbit_per_eV_per_atom": 0.46, "dimensions_of_bonding": 3, "is_polar": false, "nearest_neighbours_Å": {"Sn–Sn": 2.91, "In–Sn": 3.23, "Sr–In": 3.55}, "neighbours": {"Sr": "2 In at 3.55 Å, 8 Sn at 3.57 Å and 4 Sr at 4.08 Å", "In": "8 Sn at 3.23 Å and 2 Sr at 3.55 Å", "Sn": "1 Sn at 2.91 Å, 4 In at 3.23 Å and 4 Sr at 3.57 Å"}, "lowest_mixture_of_other_formulas": [{"formula": "SrInSn", "space_group": "P6_3/mmc", "share_of_atoms": 0.75, "formation_energy_eV_per_atom": -0.633, "structure_is_by_analogy": true}, {"formula": "Sn", "share_of_atoms": 0.25}], "energy_above_that_mixture_meV_per_atom": 135}, "structure": {"cell": {"a": 4.082, "c": 7.095}, "sites": [["Sr", "1a", 0, 0, 0], ["In", "1b", 0, 0, 0.5], ["Sn", "2h", 0.5, 0.5, 0.2952]], "relaxed_in": "r²SCAN", "before_relaxation": {"source": "a calculated one from the Alexandria database", "space_group": "P4/mmm", "cell": {"a": 4.1, "c": 7.137}, "sites": [["Sr", "1a", 0, 0, 0], ["In", "1b", 0, 0, 0.5], ["Sn", "2h", 0.5, 0.5, 0.2918]]}}, "notes_on_the_results": {"notes": ["Another structure of this formula, one from Alexandria in space group P4/mmm too but with its atoms arranged differently, lies 43 meV per atom below the crystal. That structure has a formation energy of −0.384 eV per atom and 28.5 Å³ per atom, and is listed with 4 atoms in its primitive cell. On its own mesh of k-points, that structure's gap is zero in r²SCAN.", "No moments survive from a start with parallel spins."]}, "run_times": {"relaxation_and_ground_state": ["The learned potential PET-MAD, first guess at the structure, which DFT may not use (4 atoms): 13 s on 4 vCPUs (AMD EPYC).", "r²SCAN single point, 3 runs (4 atoms): from 7 s (294 k-points, light settings) to 10 s (294 k-points, spin-polarised, light settings) on 4 vCPUs (Intel Xeon), summing to 26 s.", "r²SCAN relaxation (4 atoms, 384 k-points, 5 steps): 14 s on 4 vCPUs (Intel Xeon).", "r²SCAN relaxation (4 atoms, 1,728 k-points, 5 steps): 15 s on 16 vCPUs (Intel Xeon).", "r²SCAN single point with band energies (4 atoms, 384 k-points, bands at 175 k-points): 14 s on 4 vCPUs (Intel Xeon).", "r²SCAN single point with density of states (4 atoms, 1,152 k-points): 29 s on 4 vCPUs (Intel Xeon).", "r²SCAN+SOC single point with density of states (4 atoms, 1,152 k-points): 20 s on 16 vCPUs (Intel Xeon).", "Together these used 16 vCPU-minutes."]}}